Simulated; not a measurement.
{"formula": "Sc3Sb2", "space_group": "Pnma", "property": "relaxed structure and formation energy", "method": {"name": "r²SCAN", "program": "dft", "known_error": "On compounds other than oxides and halides in our tests, it missed measured formation enthalpies by 0.06 eV per atom and volumes by 1.6% on average. Its competing phases and elements may have used any of our builds. Put on one zero, their energies agreed within 0.13 meV per atom in nine of ten, but about one magnetic run in fifty ended in another state."}, "notes": ["A learned potential took the relaxation's first steps, and DFT finished it. No distortion of lower symmetry was looked for, except any that an order of spins or orbitals brings, so the crystal may be unstable against one.", "The values with spin–orbit coupling rest on a further run, with no atom moved and the spins started along c. All the others leave it out.", "The hull is built from a list of measured and predicted phases of these elements, in the same method. Most of those were relaxed by a learned potential and then loosely by DFT, which in a few left the potential's cell as it was.", "In our tests the cohesive energies of 22 transition metals missed by 0.4 eV per atom on average, and a compound carries its elements' errors in proportion.", "The states at the Fermi level are averaged over about 0.1 eV.", "A label such as Sc1 counts that element's sites, in the structure's order.", "The formation energy is relative to hcp Sc (ferromagnetic in r²SCAN, unlike the real metal; the moments lower that metal by about 40 meV per Sc atom) and rhombohedral Sb."], "caution": "Some of these results are doubtful; see the notes after them.", "values": {"formation_energy_eV_per_atom": -0.961, "energy_above_hull_meV_per_atom": 42, "cohesive_energy_eV_per_atom": 4.4, "band_gap_eV": 0.0, "states_at_fermi_level_per_eV_per_atom": 0.68, "unenhanced_sommerfeld_coefficient_mJ_per_K2_per_mol_of_atoms": 1.61, "density_g_per_cm3": 5.1, "volume_Å3_per_atom": 24.62, "magnetic_order": "ferromagnetic", "kind_of_order_is_decided_in_this_method": false, "net_moment_μB_per_formula_unit": 0.9, "formation_energy_with_spin_orbit_eV_per_atom": -0.961, "band_gap_with_spin_orbit_eV": 0.0, "states_at_fermi_level_with_spin_orbit_per_eV_per_atom": 0.68, "dimensions_of_bonding": 3, "is_polar": false, "nearest_neighbours_Å": {"Sc–Sb": 2.9}, "neighbours": {"Sc1": "5 Sb (2 at 2.93, 1 at 2.95 and 2 at 2.98 Å) and 5 Sc (1 at 3.61 and 4 at 3.66 Å)", "Sc2": "5 Sb at 2.91 to 3.35 Å and 5 Sc (2 at 3.34, 1 at 3.35 and 2 at 3.66 Å)", "Sc3": "5 Sb (2 at 2.90, 1 at 2.93 and 2 at 2.96 Å) and 4 Sc (2 at 3.34, 1 at 3.35 and 1 at 3.61 Å)", "Sb1": "8 Sc at 2.95 to 3.35 Å", "Sb2": "7 Sc at 2.90 to 2.95 Å"}, "lowest_mixture_of_other_formulas": [{"formula": "Sc5Sb3", "space_group": "Pnma", "share_of_atoms": 0.8, "formation_energy_eV_per_atom": -0.973, "structure_is_from": "the Materials Project"}, {"formula": "ScSb", "space_group": "Fm-3m", "share_of_atoms": 0.2, "formation_energy_eV_per_atom": -1.121, "structure_is_from": "the Materials Project"}], "energy_above_that_mixture_meV_per_atom": 42}, "structure": {"cell": {"a": 11.136, "b": 4.104, "c": 10.775}, "sites": [["Sc", "4c", 0.0484, 0.25, 0.1317], ["Sc", "4c", 0.2266, 0.25, 0.7901], ["Sc", "4c", 0.3663, 0.25, 0.0649], ["Sb", "4c", 0.3122, 0.25, 0.4923], ["Sb", "4c", 0.4856, 0.25, 0.823]], "relaxed_in": "r²SCAN", "before_relaxation": {"source": "a guess, made by putting other elements into another crystal's structure, and relaxing or resizing it with learned potentials", "space_group": "Pnma", "cell": {"a": 11.151, "b": 4.096, "c": 10.79}, "sites": [["Sc", "4c", 0.0532, 0.25, 0.1326], ["Sc", "4c", 0.2247, 0.25, 0.787], ["Sc", "4c", 0.366, 0.25, 0.0635], ["Sb", "4c", 0.3143, 0.25, 0.4891], ["Sb", "4c", 0.4856, 0.25, 0.8232]]}}, "notes_on_the_results": {"notes": ["Learned potentials relaxed some other structures of this formula and put them higher, and DFT didn't calculate them, so one may still be lower. The nearest is in space group P4/m, and is estimated to lie about 5 meV per atom higher.", "The relaxed crystal is itself among the listed phases, one built by analogy.", "The magnetic order is undecided, since the lowest states are too close to rank with confidence. DFT often gives a metal weak moments that the real one lacks, so this one's may not be real."]}, "run_times": {"relaxation_and_ground_state": ["The learned potential PET-MAD, first guess at the structure, which DFT may not use (20 atoms): 13 s on 4 vCPUs (AMD EPYC).", "r²SCAN single point, 2 runs (20 atoms): 39 s (90 k-points, light settings) and 75 s (20 k-points, spin-polarised) on 4 vCPUs (Intel Xeon).", "r²SCAN single point, 63 runs (spin-polarised): from 26 s (20 atoms, 90 k-points, light settings) to 6.7 min (40 atoms, 96 k-points) on 16 vCPUs, summing to 95 min.", "r²SCAN relaxation (20 atoms, 84 k-points, spin-polarised, 6 steps): 1.8 min on 16 vCPUs (Intel Xeon).", "r²SCAN single point with band energies (20 atoms, 192 k-points, bands at 108 k-points, spin-polarised): 2.3 min on 16 vCPUs (Intel Xeon).", "r²SCAN single point with density of states (20 atoms, 63 k-points, 504-point k-mesh for the density of states, spin-polarised): 73 s on 16 vCPUs (Intel Xeon).", "r²SCAN+SOC single point with density of states (20 atoms, 63 k-points, 504-point k-mesh for the density of states): 4.3 min on 16 vCPUs (Intel Xeon).", "Together these used 28 vCPU-hours."]}}